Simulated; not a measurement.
{"formula": "FrSbBrF3", "space_group": "P-1", "property": "Mössbauer parameters", "of": {"nucleus": "121Sb"}, "method": {"name": "r²SCAN", "program": "dft", "known_error": "In our tests its isomer shifts missed 16 measured ones by 0.5 mm/s on average, and its quadrupole couplings missed 83 measured ones of various elements, three of them Sb's, by 10% in the median."}, "notes": ["The parameters are for atoms at rest. Velocities are for the γ ray of 37.13 keV. The coupling is eQVzz, for the ground level's tabulated quadrupole moment Q of −543 mb (Stone, IAEA, INDC(NDS)-0833, 2021).", "The isomer shift is against InSb, from the density at the nucleus by a straight line that is fitted to the measured shifts of 16 sites. In our tests that line put InSb itself at +0.47 mm/s, and not at zero. How well it ranks similar crystals hasn't been tested.", "Spin–orbit coupling is left out, which can move the gradients at and beside Sb. In our tests it moved some heavy elements' by next to nothing, and Bi's in Bi₂Se₃ by over half.", "The remaining notes are on the crystal's structure and ground state.", "Nearly all the compounds of Fr from which the hull is built are copies of like elements' compounds, so a missing competing phase is likelier than usual.", "The gap of a halide in r²SCAN is typically 25 to 35% too narrow, by our tests."], "structure": {"cell": {"a": 4.645, "b": 8.194, "c": 9.372, "alpha": 111.96, "beta": 98.64, "gamma": 102.94}, "sites": [["Fr", "2i", 0.0071, 0.1759, 0.3442], ["Sb", "2i", 0.3238, 0.6422, 0.2013], ["Br", "2i", 0.4477, 0.2676, 0.0595], ["F", "2i", 0.2332, 0.2872, 0.7176], ["F", "2i", 0.311, 0.6097, 0.3994], ["F", "2i", 0.3868, 0.9077, 0.3198]], "relaxed_in": "r²SCAN", "starting_structure": "a guess, made by putting other elements into another crystal's structure, with its cell estimated from like compounds, by learned potentials and a fit to DFT's volumes"}, "values": {"sites": {"Sb": {"isomer_shift_mm_per_s": -5.54, "quadrupole_coupling_mm_per_s": 13.92, "Vzz_1e21_V_per_m2": -31.8, "asymmetry": 0.17, "Vzz_axis": "at 42° to its shortest bond (to F)"}}}, "ground_state": {"method": "r²SCAN", "program": "dft", "energy_above_hull_meV_per_atom": 0, "magnetic_order": "none"}, "notes_on_the_results": {"notes": ["By Löwdin's projections, Sb's valence shell holds 1.77 s and 1.66 p electrons, of which the p orbital along the axis of Vzz holds 0.69 electrons, and the two across it 0.49 each on average. These counts move charge from anions to cations, so they compare only between sites with like neighbours, and to about 0.03 electron. In our tests such counts followed large changes of a gradient, but not always those of about 10%. In a few test crystals an s electron was worth about −19 mm/s of shift, and a p electron +1."]}, "run_times": {"this_property": ["r²SCAN single point with electric field gradients (12 atoms, 160 k-points): 19 s on 16 vCPUs (Intel Xeon).", "r²SCAN single point (12 atoms, 160 k-points): 27 s on 16 vCPUs (Intel Xeon).", "Together these used 12 vCPU-minutes."]}}